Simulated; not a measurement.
{"formula": "Ag2HgSnTe2Se2", "space_group": "Fmm2", "property": "lattice thermal conductivity", "of": {"temperature_K": 300}, "method": {"name": "the phonons' Boltzmann equation with three-phonon, four-phonon and isotope scattering but none by electrons, and wave-like tunnelling between branches, on forces from r²SCAN+rVV10", "program": "The DFT code, phono3py 4.13 and FourPhonon 1.3, with our own scripts for the force constants", "known_error": "In our tests near 300 K, some in PBEsol, crystals that were too anharmonic for this method or had imaginary modes came out at 0.3 to 4 times the measured value."}, "notes": ["Te and Se are ordered here on sites with like surroundings, over which a real sample may mix them at random. The conductivity is the ordered model's. Scattering by disorder is left out, so the disordered alloy's may be several times lower, above all where it mixes unlike masses.", "The supercells' electrons are smeared by 0.2 eV, which weakens any anomaly that comes from the Fermi surface.", "Wavevectors q are in the reciprocal axes of the conventional cell.", "The values leave out spin–orbit coupling.", "The remaining notes are on the crystal's structure and ground state.", "r²SCAN+rVV10 puts Cu's and Ag's filled d levels too high, so such a compound's gap is typically 0.6 to 1.1 eV too narrow, and can close."], "caution": "Some of these results are doubtful; see the notes after them.", "values": {"conductivity_W_per_m_K": null}, "structure": {"cell": {"a": 8.687, "b": 8.952, "c": 12.519}, "sites": [["Ag", "8b", 0.25, 0.25, 0], ["Hg", "4a", 0, 0, 0.2336], ["Sn", "4a", 0, 0, 0.7296], ["Te", "8c", 0, 0.2447, 0.8641], ["Se", "8d", 0.2409, 0, 0.6086]], "relaxed_in": "r²SCAN+rVV10", "starting_structure": "a calculated one from the Open Quantum Materials Database"}, "ground_state": {"method": "r²SCAN+rVV10", "program": "dft", "energy_above_hull_meV_per_atom": 47, "magnetic_order": "none"}, "notes_on_the_results": {"notes": ["The conductivity isn't settled, since at 300 K the calculated widths of its phonons are on average 12.1% of their frequencies, and we trust this perturbation theory only up to 8%. Without four-phonon scattering, whose calculated rates are unsure once they are so high, the mean width would be 5.9%. The fitted force constants give no imaginary phonon.", "The solution itself came to 0.28 W/(m K), as a mean over directions. That and the figures below may be far off, and count as no values. In our tests, crystals that were too anharmonic mostly came out at 0.4 to 0.9 times their measured conductivities, but CuI at 4 times. The force constants were fitted to the forces in 178 randomly displaced supercells, without the long-range forces of Born charges, which need a gap.", "By direction, the solution came to 0.28 W/(m K) along a, 0.32 along b and 0.24 along c.", "In r²SCAN+rVV10 the crystal has no gap, or one of under 0.1 eV. Heat that electrons carry, which is most of a good metal's, is left out, and so is their scattering of phonons. In our test, InAs, InSb and black phosphorus, whose calculated gaps are under 0.1 eV, came within 13% of their measured conductivities. Cu, TiC and θ-TaN came within 15% of the lattice's part in published calculations that have that scattering, but W was 4 times as high. Al was about 2 to 3.5 times as high as published even without it. TiN, HfN, TaC and NbC, which were checked for their high values, were 4 to 9 times as high as published lattice parts.", "The heat capacity is 1.32 MJ/(m³ K). In displacements as large as classical thermal motion's, the cubic forces are 26% of the harmonic ones. The strongest bonds set that figure, which says little of a loosely held atom. Over all the modes, most of which carry little heat, the phonons' widths are on average 12.1% of their frequencies, and would be 5.9% without four-phonon scattering. Four-phonon collisions make 41% of the scattering of those that carry the heat.", "Half of the heat is carried by phonons below 55 cm⁻¹, and nine tenths below 88, in a spectrum that reaches 218 and whose widest gap runs from 105 to 124. Half is carried by free paths of over 2.2 nm, in modes that hold 2.9% of the heat capacity. Half is carried by phonons that are faster than 1.3 km/s, and half by those that live longer than 1.6 ps. These medians follow whichever modes still carry the heat, so more scattering can raise them.", "By frequency, in steps of 10 cm⁻¹ from zero, the shares of the heat are 3, 17, 13, 6, 7, 9, 15, 13, 8 and 4%, with 5% above 100. By branch, counted from the lowest at each wavevector, the first 6 carry 8, 5, 8, 9, 4 and 5%, and the other 18 together 61%.", "These are the 8 modes with the largest shares of the heat on this mesh of 1,260 wavevectors, each with its number of equivalent wavevectors, its frequency, speed and lifetime, and their joint share: branch 4 at q = (1/9, 0, 0), ×2, 13 cm⁻¹, 3.0 km/s, 11 ps, 2.3%; branch 4 at q = (0, 0, 1/5), ×2, 16 cm⁻¹, 2.8 km/s, 4.6 ps, 1.2%; branch 4 at q = (0, 1/7, 0), ×2, 18 cm⁻¹, 3.1 km/s, 3.1 ps, 1.0%; branch 5 at q = (1/9, 0, 1/5), ×4, 21 cm⁻¹, 2.9 km/s, 2.2 ps, 0.9%; branch 1 at q = (1/9, 0, 0), ×2, 4 cm⁻¹, 0.97 km/s, 39 ps, 0.9%; branch 4 at q = (1/9, 1/7, 0), ×4, 20 cm⁻¹, 2.5 km/s, 2.5 ps, 0.8%; branch 9 at q = (1/9, 3/7, 2/5), ×8, 63 cm⁻¹, 2.3 km/s, 2.2 ps, 0.8%; branch 9 at q = (1/9, 2/7, 3/5), ×8, 61 cm⁻¹, 2.3 km/s, 2.1 ps, 0.8%. The modes nearest Γ also stand for the longer waves that the mesh misses, so their shares, and those of the lowest frequencies, depend on the mesh. The four-phonon rates are sampled at random, so the lifetime and share of a mode that is scattered mostly that way can be far off.", "It would be 96% higher without four-phonon scattering, the same with one isotope of each element, and 1% lower by relaxation times, which treat every collision as resisting the flow. The rise without four-phonon scattering is more than those collisions' share suggests, partly since it rests on modes with little other scattering, which are sampled coarsely. Tunnelling between modes gives 40% of it, or 0.11 W/(m K), which is left out of the shares of the heat above. Our own correction for the longest sound waves, which phono3py's mesh samples poorly, gives 2% of the conductivity. In grains of 100 nm, whose walls scatter every phonon, it is 0.27 W/(m K), or 96% as much. Of the heat in those grains, tunnelling aside, half is carried below 55 cm⁻¹ and nine tenths below 89, and the lowest three branches carry 20%. With the bulk crystal's tunnelling, the conductivity within such a grain is 0.27 W/(m K) along a, 0.31 along b and 0.24 along c. Tunnelling isn't calculated again for the mean values without four-phonon scattering, with one isotope of each element and in grains, but is held at 0.11 W/(m K).", "By the fitted force constants, the lowest optical mode at Γ is 5 cm⁻¹, moving the atoms mostly along a, with 44% of its kinetic energy on Hg, 27% on Ag and 18% on Te; and the lowest mode of the waves that double the cell, at the zone-boundary point q = (0, 0, 1), is 9 cm⁻¹, with 68% of its kinetic energy on Ag and 23% on Te. Under 40 cm⁻¹ the fit can be off by tens of cm⁻¹, and can hide a weak instability.", "At 300 K its phonons are strongly damped. Heat then also shifts their frequencies, which is left out, and can change the value by a third or more.", "Its harmonic spectrum, by frozen waves, leaves it unsettled whether any mode is imaginary. The lowest came out at 4i cm⁻¹ at Γ."]}, "run_times": {"this_property": ["Drawing of randomly displaced supercells: 1 s on 4 vCPUs (Intel Xeon).", "r²SCAN+rVV10 single point, 182 runs: from 21 s (24 atoms, 32 k-points) to 2.2 min (40 atoms, 60 k-points) on 16 vCPUs, summing to 1.9 h.", "phono3py and FourPhonon, phonon Boltzmann transport with three-phonon scattering and randomly sampled four-phonon processes, after a fit of force constants to given forces (8 atoms, 1,260 three-phonon q-points): 3.2 min on 16 vCPUs (Intel Xeon).", "Together these used 31 vCPU-hours."]}}